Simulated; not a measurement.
{"formula": "C3H7N3O3S", "space_group": "P2_1/c", "property": "relaxed structure and formation energy", "method": {"name": "r²SCAN+rVV10", "program": "dft", "known_error": "On molecular and organic crystals with hydrogen in our tests, none with a Hubbard U, it put 14 formation energies 0.1 eV per atom below their measured enthalpies, and made volumes 5% too small, on average. Its competing phases and elements may have used any of our builds. Put on one zero, their energies agreed within 0.13 meV per atom in nine of ten, but about one magnetic run in fifty ended in another state."}, "notes": ["The hull is built from a list of measured and predicted phases of these elements, in the same method. Most of those were relaxed by a learned potential and then loosely by DFT, which in a few left the potential's cell as it was.", "The formation energy leaves out zero-point energy, which matters with so much hydrogen, and in our tests those of compounds rich in N–H bonds lay 0.06 to 0.19 eV per atom below their measured enthalpies.", "The cohesive energy is relative to free atoms, and not to free molecules.", "An organic compound can lie far above the hull and still keep, since its bonds change only over high barriers.", "The groups are judged by their atoms' distances, and leave out bonds to metals.", "A label such as C1 counts that element's sites, in the structure's order.", "The formation energy is relative to graphite, H₂ molecules, O₂ molecules, N₂ molecules and orthorhombic S₈.", "In a crystal of molecules, the gap in r²SCAN+rVV10 was typically 35 to 45% narrower than by G₀W₀ in our tests."], "structure": {"cell": {"a": 5.431, "b": 7.116, "c": 16.61, "beta": 94.6}, "sites": [["C", "4e", 0.0195, 0.2423, 0.4677], ["C", "4e", 0.0544, 0.1804, 0.3417], ["C", "4e", 0.3667, 0.6083, 0.37], ["H", "4e", 0.0614, 0.2445, 0.5322], ["H", "4e", 0.1209, 0.133, 0.2856], ["H", "4e", 0.1808, 0.6582, 0.3777], ["H", "4e", 0.2637, 0.6654, 0.6966], ["H", "4e", 0.3198, 0.0707, 0.4292], ["H", "4e", 0.366, 0.5165, 0.3174], ["H", "4e", 0.448, 0.5372, 0.4237], ["O", "4e", 0.2031, 0.2355, 0.1649], ["O", "4e", 0.4261, 0.5963, 0.7818], ["O", "4e", 0.4387, 0.0778, 0.5758], ["N", "4e", 0.1409, 0.7135, 0.65], ["N", "4e", 0.1672, 0.6727, 0.5714], ["N", "4e", 0.1603, 0.1507, 0.4159], ["S", "4e", 0.4474, 0.1955, 0.6488]], "relaxed_in": "r²SCAN+rVV10", "before_relaxation": {"source": "a measured one from the Crystallography Open Database", "space_group": "P2_1/c", "cell": {"a": 5.45, "b": 7.482, "c": 16.781, "beta": 95.21}, "sites": [["C", "4e", 0.0209, 0.2406, 0.465], ["C", "4e", 0.0687, 0.1854, 0.3417], ["C", "4e", 0.3756, 0.6186, 0.3692], ["H", "4e", 0.048, 0.243, 0.5191], ["H", "4e", 0.131, 0.146, 0.2963], ["H", "4e", 0.21, 0.654, 0.3765], ["H", "4e", 0.224, 0.676, 0.6915], ["H", "4e", 0.29, 0.098, 0.4277], ["H", "4e", 0.373, 0.539, 0.3214], ["H", "4e", 0.454, 0.561, 0.4163], ["O", "4e", 0.203, 0.2472, 0.1637], ["O", "4e", 0.424, 0.6007, 0.7815], ["O", "4e", 0.4436, 0.0793, 0.5771], ["N", "4e", 0.1248, 0.7142, 0.6533], ["N", "4e", 0.1615, 0.677, 0.5752], ["N", "4e", 0.167, 0.155, 0.416], ["S", "4e", 0.4469, 0.1913, 0.6489]]}}, "values": {"formation_energy_eV_per_atom": -0.451, "energy_above_hull_meV_per_atom": 194, "cohesive_energy_eV_per_atom": 4.3, "band_gap_eV": 5.05, "gap_is_direct": false, "least_direct_gap_eV": 5.06, "density_g_per_cm3": 1.71, "volume_Å3_per_atom": 9.41, "magnetic_order": "none", "covalent_groups_of_non_metals_per_formula_unit": {"C2H4N3": 1, "CH3O3S": 1}, "dimensions_of_bonding": 0, "is_polar": false, "nearest_neighbours_Å": {"H–N": 1.04, "C–H": 1.08, "C–N": 1.31, "O–S": 1.46}, "neighbours": {"C1 and C2": "1 H at 1.08 Å and 2 N at 1.31 to 1.36 Å (N–C–N 107 to 111°)", "C3": "3 H at 1.09 Å and 1 S at 1.76 Å", "H1, H2, H3, H6 and H7": "1 C at 1.08 to 1.09 Å", "H4 and H5": "1 N at 1.04 to 1.05 Å, facing 1 O at 1.68 to 1.69 Å (N–H···O 164 to 171°)", "O1, O2 and O3": "1 S at 1.46 to 1.47 Å", "N1": "1 H at 1.04 Å, 1 C at 1.32 Å and 1 N at 1.36 Å (C–N–N 112°)", "N2": "1 C at 1.31 Å and 1 N at 1.36 Å (C–N–N 104°)", "N3": "1 H at 1.05 Å and 2 C at 1.33 and 1.36 Å (C–N–C 107°)", "S": "3 O (1 at 1.46 and 2 at 1.47 Å) and 1 C at 1.76 Å"}, "lowest_mixture_of_other_formulas": [{"formula": "(NH4)2SO4", "space_group": "Pna2_1", "share_of_atoms": 0.567, "formation_energy_eV_per_atom": -0.92, "structure_is_from": "the Materials Project"}, {"formula": "C", "share_of_atoms": 0.164}, {"formula": "NH4CH2O2N", "space_group": "Ibam", "share_of_atoms": 0.139, "formation_energy_eV_per_atom": -0.731, "structure_is_from": "the Materials Project"}, {"formula": "N2", "space_group": "P4_2/mnm", "share_of_atoms": 0.067, "formation_energy_eV_per_atom": -0.047, "structure_is_from": "the Materials Project"}, {"formula": "(NH4)2S5", "space_group": "P2_1/c", "share_of_atoms": 0.063, "formation_energy_eV_per_atom": -0.3, "structure_is_from": "the Materials Project"}], "energy_above_that_mixture_meV_per_atom": 194}, "measured": ["Measured at 153 K: a = 5.450 Å, b = 7.482 Å, c = 16.781 Å and β = 95.21° (Luo et al., Journal of Materials Chemistry, 2011; COD 7206168). The relaxed volume is 6.1% smaller. In the measured cell, the relaxed fractional coordinates put every atom but H within 0.11 Å of its measured place, and every H within 0.27 Å. A measured place of H is often rough, above all where it was found with X-rays, which hardly see H and put it too near the atom that it is bonded to.", "Measured: volume 10.02 Å³/atom (153 K, diffraction).", "Measured: volume 10.44 Å³/atom (298 K, diffraction)."], "notes_on_the_results": {"notes": ["DFT reaches this structure both by itself and after a learned potential has taken the relaxation's first steps. No distortion of lower symmetry was looked for, except any that an order of spins or orbitals brings, so the crystal may be unstable against one.", "Its volume ends 6% smaller than in the measured structure from which it began. The calculation leaves out thermal and zero-point expansion.", "The strongest bonds, judged by their lengths, form separate C₂H₄N₃ and CH₃O₃S groups, and the shortest contact between those is H–O at 1.68 Å. Between atoms other than H it is O–N at 2.71 Å.", "Another structure of this formula, a measured one (COD 7207139) in space group P2_1/c too, made of separate C₃H₃O₃N₂S and NH₄ groups, lies 26 meV per atom below the crystal. That structure has a formation energy of −0.478 eV per atom and 10.0 Å³ per atom, and is listed with 68 atoms in its primitive cell. On its own mesh of k-points, that structure's gap is 5.3 eV in r²SCAN+rVV10.", "No moments survive from a start with parallel spins.", "The band gap is indirect, from Γ to the zone-boundary point k = (0, 0.5, 0). The least direct gap lies at a point near k = (0, 0.42, 0). Here k is in the reciprocal axes of the conventional cell."]}, "run_times": {"relaxation_and_ground_state": ["The learned potential PET-MAD, first guess at the structure, which DFT may not use (68 atoms): 28 s on 4 vCPUs (Intel Xeon).", "r²SCAN+rVV10 single point, 2 runs (68 atoms, 12 k-points, spin-polarised): 14 s each on 16 vCPUs (AMD EPYC).", "r²SCAN+rVV10 relaxation, 5 runs (68 atoms): from 11 s (18 k-points, 2 steps) to 37 s (12 k-points, 13 steps) on 16 vCPUs, summing to 1.9 min.", "r²SCAN+rVV10 single point with band energies, 3 runs (68 atoms, 18 k-points): from 12 s (bands at 8 k-points) to 39 s (bands at 38 k-points) on 16 vCPUs, summing to 85 s.", "Together these used 63 vCPU-minutes."]}}